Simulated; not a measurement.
{"formula": "Ni3PaO6", "space_group": "R3", "property": "band gap", "method": {"name": "HSE06, without phonons or spin–orbit coupling, but for the values that name the coupling", "program": "dft", "known_error": "In our tests on 44 magnetic insulators of 3d metals, HSE06 missed the measured gap, mostly an edge of absorption, by 0.7 eV on average, and was usually too wide."}, "notes": ["Whether the gap is direct is judged in the zone of the magnetic cell, which is twice as large as the crystal's primitive cell and folds its bands.", "HSE06 can hold up moments and open a false gap in a compound that is really a metal, as many with one d electron or a mixed valence are.", "That is with the moments along c, and is only an estimate, since a magnet's band edges may be other states in the two methods.", "The remaining notes are on the crystal's structure and ground state.", "Few compounds of Pa have been made, so a missing competing phase is likelier than usual.", "r²SCAN+U can choose the wrong magnetic order, or give one to a crystal that really has none."], "caution": "The crystal's structure or ground state is in some doubt; see the notes after the results.", "structure": {"cell": {"a": 5.223, "c": 13.96}, "sites": [["Ni", "3a", 0, 0, 0], ["Ni", "3a", 0, 0, 0.2015], ["Ni", "3a", 0, 0, 0.5067], ["Pa", "3a", 0, 0, 0.7125], ["O", "9b", 0.0131, 0.706, 0.5985], ["O", "9b", 0.014, 0.3919, 0.7685]], "relaxed_in": "r²SCAN+U (U = 2.4 eV on Ni)", "starting_structure": "a calculated one from the Alexandria database"}, "values": {"band_gap_eV": 1.49, "gap_type": "indirect", "least_direct_gap_eV": 1.63, "band_gap_with_spin_orbit_eV": 1.49, "sizes_of_the_largest_moments_within_atomic_spheres_μB": {"Ni": 1.71}}, "ground_state": {"method": "r²SCAN+U", "program": "dft", "energy_above_hull_meV_per_atom": 118, "band_gap_eV": 0.34, "band_gap_with_spin_orbit_eV": 0.33, "magnetic_order": "antiferromagnetic"}, "notes_on_the_results": {"notes": ["Spin–orbit coupling doesn't change the gap in r²SCAN+U on this structure, and so is taken not to change HSE06's.", "The coupling changes the ground state's gap by at most a third, and on average narrows its direct gaps by under a third of the least one, so the bands are taken not to be inverted by it.", "The remaining notes are on the crystal's structure and ground state.", "In its magnetic order, a distortion strains the crystal by up to 2.8% and shifts atoms by up to 0.08 Å, which is averaged out in the structure that is given."]}, "run_times": {"this_property": ["HSE06 single point with band energies (20 atoms, 32 k-points, bands at 3 k-points, spin-polarised): 7.4 min on 16 vCPUs (Intel Xeon)."]}}